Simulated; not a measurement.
{"formula": "CoFeF6", "space_group": "P-1", "property": "electric field gradients and quadrupole couplings", "method": {"name": "r²SCAN+U (U = 2.3 eV on Co and 2.5 eV on Fe)", "program": "dft", "known_error": "In our tests on 74 crystals, none a known magnet or with a U, 83 quadrupole couplings lay typically 10% from the measured ones, but small ones can be far off, and in four salts with nearly degenerate d orbitals Fe's Mössbauer splittings were mostly 1.6 to 3 times too large."}, "notes": ["The gradients are for atoms at rest. Vzz is the tensor's principal value of largest size. A coupling is the size of eQVzz/h, for the isotope's tabulated quadrupole moment Q (Stone, IAEA, INDC(NDS)-0833, 2021). A site's number counts its element's sites in the structure's order.", "The gradients are those of the magnetic state, whose order, uneven filling of the orbitals or slight distortion can give a site a gradient or an asymmetry that the structure's symmetry forbids. Where it makes a site's atoms differ, the largest is given. An NQR line leaves out the hyperfine field of that order, which would split it.", "The remaining notes are on the crystal's structure and ground state.", "In our tests on five chlorides and bromides, the gap in r²SCAN with a U was up to 1.5 eV too narrow. We have tested no fluoride, whose gap may be several eV too narrow.", "r²SCAN+U can choose the wrong magnetic order, or give one to a crystal that really has none.", "With a U, an order of the d orbitals can distort a crystal far more than it really does."], "caution": "The crystal's structure or ground state is in some doubt; see the notes after the results.", "values": {"sites": {"Co": {"Vzz_1e21_V_per_m2": 23.3, "asymmetry": 0.08, "Vzz_axis": "at 43° to its shortest bond (to F)", "isotope": "59Co", "quadrupole_coupling_size_MHz": 236, "highest_NQR_line_MHz": 50.6}, "Fe": {"Vzz_1e21_V_per_m2": -1.68, "asymmetry": 0.26}, "F1": {"Vzz_1e21_V_per_m2": 12.8, "asymmetry": 0.17}, "F2": {"Vzz_1e21_V_per_m2": 12.7, "asymmetry": 0.24}, "F3": {"Vzz_1e21_V_per_m2": 12.4, "asymmetry": 0.07}}}, "structure": {"cell": {"a": 5.015, "b": 5.047, "c": 5.318, "alpha": 62.34, "beta": 62.09, "gamma": 60.72}, "sites": [["Co", "1a", 0, 0, 0], ["Fe", "1h", 0.5, 0.5, 0.5], ["F", "2i", 0.1357, 0.3572, 0.7534], ["F", "2i", 0.2448, 0.8586, 0.2522], ["F", "2i", 0.3641, 0.7505, 0.7486]], "relaxed_in": "r²SCAN+U (U = 2.3 eV on Co and 2.5 eV on Fe)", "starting_structure": "a calculated one from the Open Quantum Materials Database"}, "ground_state": {"method": "r²SCAN+U", "program": "dft", "energy_above_hull_meV_per_atom": 2, "magnetic_order": "ferrimagnetic"}, "notes_on_the_results": {"notes": ["By Löwdin's projections, Co's d orbitals hold 6.68 electrons, and dxy + dx²−y² − (dxz + dyz)/2 − dz² is +0.79, with z along the axis of Vzz. These counts move charge from anions to cations, so they compare only between sites with like neighbours, and to about 0.03 electron. A positive imbalance makes Vzz more positive, but uneven p orbitals, which aren't counted, often outweigh it.", "The remaining notes are on the crystal's structure and ground state.", "The crystal's relaxation began in space group R-3 with 8 atoms in the primitive cell, and didn't keep that symmetry.", "The electrons with a U may settle in several states, and this is the lowest that a search found in this cell."]}, "run_times": {"this_property": ["r²SCAN+U single point with electric field gradients (8 atoms, 448 k-points, spin-polarised): 24 s on 16 vCPUs (AMD EPYC).", "r²SCAN+U single point (8 atoms, 448 k-points, spin-polarised): 31 s on 16 vCPUs (AMD EPYC).", "Together these used 15 vCPU-minutes."]}}